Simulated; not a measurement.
{"formula": "Sr4Se3S", "space_group": "P4/mmm", "property": "point defect", "of": {"defect": "F on Se's site", "site": ["Se", "2g", 0, 0, 0.2516]}, "method": {"name": "HSE06 supercell at one k-point, with the atoms held where r²SCAN+rVV10 left them after a search in PBEsol, and corrected for its size", "program": "VASP 6.6.1, with our DFT code for the band gap and the permittivities, and pydefect 0.10.1 for the correction"}, "notes": ["Charges from +1 to −1 were calculated, in a supercell of 48 atoms whose images lie 9.8 Å apart. There, at one mean-value k-point, away from Γ, VASP relaxed 13 defect structures with PBEsol, and then, with r²SCAN+rVV10, the best at each charge that the defect held. A relaxation stops, often at its first step in the second functional, once it is predicted to gain under 4 meV more in the first or 8 meV in the second, and that gain is counted. One that runs out of steps may have up to 50 meV left. The size correction (after Kumagai and Oba) uses a static permittivity of 10.3 to 10.5 by axis. Of two sites it is on the one that is lowest at a charge of +1, by 0.18 eV in PBEsol. Its other charges were started only there, and on another site its levels may differ.", "Only the nearest neighbours are listed, so longer bonds may be left out.", "The remaining notes are on the crystal's structure and ground state.", "The gap in r²SCAN+rVV10 is typically 20 to 30% too narrow, by our tests."], "caution": "Some of these results are doubtful; see the notes after them.", "structure": {"cell": {"a": 4.377, "c": 12.371}, "sites": [["Sr", "1a", 0, 0, 0], ["Sr", "1b", 0, 0, 0.5], ["Sr", "2h", 0.5, 0.5, 0.2549], ["Se", "1c", 0.5, 0.5, 0], ["Se", "2g", 0, 0, 0.2516], ["S", "1d", 0.5, 0.5, 0.5]], "relaxed_in": "r²SCAN+rVV10", "starting_structure": "a calculated one from the Open Quantum Materials Database"}, "values": {"host_band_gap_eV": 3.1, "stable_charges": [1, 0], "transition_levels": [{"charges": "+1/0", "above_valence_band_eV": null, "below_conduction_band_eV": null}]}, "ground_state": {"method": "r²SCAN+rVV10", "program": "our DFT code", "energy_above_hull_meV_per_atom": 8, "magnetic_order": "none"}, "notes_on_the_results": {"notes": ["VASP then ran HSE06 on three of the defect's structures and on the perfect cell, with the atoms held. Those are the states that were stable in r²SCAN or might become so, and the hybrid hasn't tested any other charge. The valence-band top is the perfect cell's highest level, moved by r²SCAN's step from its k-point to the true top, and the gap of 3.1 eV is HSE06's by our DFT code.", "A carrier that is widely spread in r²SCAN isn't shown to be localised in the hybrid. In so small a cell its exchange with itself and the size correction then make its level too deep, so that isn't settled.", "As the Fermi level rises through the gap, the defect's charge goes from +1 to 0. (+1/0) isn't settled, and came out 2.96 eV above the valence-band top and 0.15 eV below the conduction-band bottom. No negative state was found to be stable in the gap (though the crossing (0/−1) lies only 0.41 eV inside the conduction band).", "Counting from the valence-band top, the study from r²SCAN+rVV10's energies, in the same gap, has (+1/0) not settled.", "At a charge of +1, it has 3 Sr at 2.55 to 2.58 Å, where Se had 6 Sr at 3.07 to 3.11 Å (of which 3 Sr are now 3.84 Å away), and lies 0.8 Å off the site. At a charge of 0, with one unpaired electron and 67% of the atoms' spin on three Sr and one F, it has 3 Sr at 2.42 Å, where Se had 6 Sr at 3.07 to 3.11 Å (of which 3 Sr are now 4.10 Å away), and lies 1.4 Å off the site.", "At a charge of 0 the structure wasn't relaxed in the hybrid, and may spread the electron too far in so polar a crystal, so its level may be deeper.", "HSE06 often makes so wide a gap too narrow, by a few tenths of an eV or, in the widest, by over 2 eV, so levels may lie further from one edge or both than is given, and one just inside the true gap may be missed.", "Another form of this crystal is 4 meV per atom lower, so this one may be unstable to a distortion that this supercell can't hold."], "on_the_method": {"known_error": "Twenty donors' levels were 0.13 eV from measured ones on average, but the eight deeper than 0.1 eV were 0.3 off and the worst 1.2."}}, "run_times": {"this_property": ["Our DFT code, r²SCAN single point, 2 runs (8 atoms): 12 s (36 k-points) and 19 s (144 k-points) on 4 vCPUs (Intel Xeon).", "Our DFT code, r²SCAN single point with band energies, 3 runs (8 atoms): from 10 s (36 k-points, bands at 8 k-points) to 16 s (36 k-points, bands at 40 k-points) on 4 vCPUs (Intel Xeon), summing to 39 s.", "Our DFT code, HSE06 single point (8 atoms, 36 k-points): 24 s on 16 vCPUs (Intel Xeon).", "Our DFT code, r²SCAN DFPT Γ-point phonons, permittivity and Born charges with their ground state (8 atoms, 72 k-points, further k-points of its own for the field's response): 55 s on 16 vCPUs (Intel Xeon).", "pydefect, finite-size charge corrections, 17 runs: 2 to 4 s each on 4 vCPUs, summing to 41 s.", "Its runs, timed or not, include those on the perfect crystal, and the semilocal search for the defect's structures."]}}